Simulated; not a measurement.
{"formula": "MgB3O3(OH)5·5H2O", "space_group": "P-1", "property": "effective masses", "method": {"name": "r²SCAN+rVV10 without spin–orbit coupling or phonons, as the bare bands' conductivity masses, averaged over each edge's carriers at 300 K", "program": "The DFT code and BoltzTraP2 26.3.1", "known_error": "We have no test on bands as narrow as its holes', whose masses depend strongly on the functional, and whose real carriers often hop as small polarons, while in our tests the electrons' masses of 12 semiconductors were 8% off HSE06's."}, "notes": ["A carrier's mass is the harmonic mean over directions.", "The distance to the next band is the least at one k-point, among the states within 0.1 eV of the edge.", "A density-of-states mass gives the effective density of states at 300 K, and can lie under the conductivity mass where a band isn't parabolic.", "Values are capped at 50 mₑ. A heavier mass is only rough, and the interpolation's noise can make it far too light.", "Coordinates of k are in the reciprocal axes of the conventional cell.", "The remaining notes are on the crystal's structure and ground state.", "The gap in r²SCAN+rVV10 is typically 20 to 30% too narrow, by our tests."], "caution": "The crystal's structure or ground state is in some doubt; see the notes after the results.", "structure": {"cell": {"a": 6.376, "b": 8.246, "c": 10.442, "alpha": 105.74, "beta": 99.14, "gamma": 109.23}, "sites": [["Mg", "2i", 0.1959, 0.3463, 0.2689], ["H", "2i", 0.0292, 0.2969, 0.4659], ["H", "2i", 0.0419, 0.7227, 0.19], ["H", "2i", 0.0818, 0.0179, 0.8743], ["H", "2i", 0.1364, 0.5468, 0.7599], ["H", "2i", 0.1461, 0.9044, 0.4017], ["H", "2i", 0.1737, 0.2508, 0.7664], ["H", "2i", 0.1826, 0.7269, -0.0005], ["H", "2i", 0.1948, 0.0272, 0.1647], ["H", "2i", 0.2294, 0.2285, 0.4788], ["H", "2i", 0.2441, 0.5227, 0.0819], ["H", "2i", 0.2898, 0.3373, 0.0294], ["H", "2i", 0.3176, 0.6882, 0.4536], ["H", "2i", 0.3769, 0.5336, 0.616], ["H", "2i", 0.4053, 0.1216, 0.028], ["H", "2i", 0.4239, 0.7056, 0.3281], ["B", "2i", 0.3063, 0.9833, 0.6027], ["B", "2i", 0.3521, 0.7678, 0.7265], ["B", "2i", 0.4958, 0.8836, 0.1456], ["O", "2i", 0.0491, 0.2897, 0.7427], ["O", "2i", 0.0744, 0.0721, 0.1825], ["O", "2i", 0.1431, 0.6681, 0.7641], ["O", "2i", 0.1937, 0.3327, 0.4697], ["O", "2i", 0.213, 0.3999, 0.0875], ["O", "2i", 0.2434, 0.0151, 0.4826], ["O", "2i", 0.2574, 0.7417, 0.0927], ["O", "2i", 0.2658, 0.809, 0.6001], ["O", "2i", 0.3331, 0.6186, 0.3661], ["O", "2i", 0.3612, 0.1552, 0.9468], ["O", "2i", 0.4063, 0.1318, 0.7217], ["O", "2i", 0.4754, 0.6493, 0.6907], ["O", "2i", 0.4902, 0.0637, 0.1655]], "relaxed_in": "r²SCAN+rVV10", "starting_structure": "a calculated one from the Materials Project"}, "values": {"electron_mass_mₑ": 0.55, "electron_masses_by_direction_mₑ": {"at 14° from the normal to the bc plane": 0.54, "at 10° from [011]": 0.55, "at 14° from [01−1]": 0.56}, "electron_density_of_states_mass_mₑ": 0.55, "effective_density_of_conduction_states_at_300_K_per_cm3": 1e+19, "conduction_bottom_at": "Γ", "distance_to_the_next_conduction_band_eV": 1.54, "hole_mass_mₑ": 13, "hole_masses_by_direction_mₑ": {"at 3° from a": 4.8, "at 10° from the normal to the ac plane": "over 50", "at 11° from the normal to the ab plane": "over 50"}, "hole_density_of_states_mass_mₑ": 12, "effective_density_of_valence_states_at_300_K_per_cm3": 1e+21, "valence_top_at": "zone-boundary point k = (0.5, −0.5, 0)", "distance_to_the_next_valence_band_eV": 0.01}, "ground_state": {"method": "r²SCAN+rVV10", "program": "dft", "energy_above_hull_meV_per_atom": 0, "magnetic_order": "none"}, "notes_on_the_results": {"notes": ["Holes, whose edge lies at the zone-boundary point k = (0.5, −0.5, 0): 4.85 mₑ at 3° from a, 51 at 10° from the normal to the ac plane and 220 at 11° from the normal to the ab plane, with a harmonic mean of 13.0. Their density-of-states mass, with all bands and valleys, is 11.7 mₑ. At the edge's own wavevector, the next band lies 0.10 eV lower. Among the states within 0.1 eV of the edge, that vertical distance falls to about 0.01 eV.", "The remaining notes are on the crystal's structure and ground state.", "Learned potentials relaxed some other structures of this formula and put them higher, and DFT didn't calculate them, so one may still be lower."]}, "run_times": {"this_property": ["r²SCAN+rVV10 single point with band energies, 5 runs (64 atoms, 24 k-points): from 21 s (bands at 62 k-points) to 53 s (bands at 320 k-points) on 16 vCPUs (AMD EPYC), summing to 3.0 min.", "BoltzTraP2, band interpolation and Boltzmann transport (64 atoms, 5 bands, 535 irreducible k-points): 7 s on 4 vCPUs (AMD EPYC).", "Together these used 49 vCPU-minutes."]}}